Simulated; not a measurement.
{"formula": "La2S3", "space_group": "I-42d", "property": "orbital make-up of the electronic states", "method": {"name": "r²SCAN+rVV10, with Löwdin's projections of the states", "program": "our DFT code", "known_error": "In our tests on 61 crystals, our DFT code and VASP agreed within 0.05 eV on a centre and 1 point on a share nine times in ten, but another choice of orbitals often changes a share by 10 to 60% of itself, and typically moves a centre by 0.1 eV, or by 0.3 for an early metal's d and 0.7 for a metal's p."}, "notes": ["Our DFT code projects the states on free atoms' orbitals, made orthogonal by Löwdin's method, and our own script averages over energy, so counts and shares are approximate.", "A shell's centre is the mean energy of the middle 80% of its filled states, over all its element's atoms, and its marks are the means around their 10% and 90% points. Its count includes its share of the bonds, so a formally empty shell has one too.", "Energies are from the valence-band top, and states are counted down to −12 eV, or −17 for La 5d and S 3p. A shell may have gaps between its marks, so its centre is a mean and needn't be a level. Weight in a distant band can pull a mark far out, and the centre too.", "The shares of the highest filled and the lowest empty state are means over any states that are degenerate with them. Those within 0.3 eV can differ, since a flatter band nearby can outweigh that state.", "The rest of the states lies in shells that aren't named, such as most elements' outer s, or in no orbital, as between the atoms. Most metals' empty p shells aren't projected on, so their neighbours' counts and shares take in part of that weight.", "The d shell of La is wide enough to take in part of the neighbours' states, so its weight in the filled states can be too high.", "The f shell of La is empty in the free atom, so its count is mixed in from other states, and its weight in the filled states depends much on the projection.", "r²SCAN puts the empty f levels of La too low, so their share of the lowest empty states can be too high.", "The remaining notes are on the crystal's structure and ground state.", "The gap in r²SCAN+rVV10 is typically 20 to 30% too narrow, by our tests."], "values": {"filled_shells": {"La 5d": {"electrons_per_atom": 1.8, "centre_eV": null, "lower_mark_eV": null, "upper_mark_eV": -0.9}, "La 4f": {"electrons_per_atom": 0.2, "centre_eV": -1.4, "lower_mark_eV": -4.8, "upper_mark_eV": -0.4}, "S 3p": {"electrons_per_atom": 4.7, "centre_eV": -1.86, "lower_mark_eV": -3.3, "upper_mark_eV": -0.5}}, "shares_within_0.3_eV_of_the_valence_band_top_percent": {"S 3p": 85, "La 5d": 8, "La 4f": 5, "the rest": 3}, "shares_within_0.3_eV_of_the_conduction_band_bottom_percent": {"La 5d": 64, "La 4f": 23, "S 3p": 7, "the rest": 6}, "shares_of_the_highest_filled_state_percent": {"S 3p": 88, "La 4f": 6, "La 5d": 4, "the rest": 2}, "shares_of_the_lowest_empty_state_percent": {"La 5d": 72, "La 4f": 17, "S 3p": 5, "the rest": 6}}, "structure": {"cell": {"a": 8.738, "c": 26.106}, "sites": [["La", "8c", 0, 0, 0.1649], ["La", "8d", 0.3798, 0.25, 0.125], ["La", "16e", 0.1401, 0.241, 0.2887], ["S", "16e", 0.0712, 0.1762, 0.0668], ["S", "16e", 0.0727, 0.182, 0.3947], ["S", "16e", 0.0802, 0.1687, 0.7336]], "relaxed_in": "r²SCAN+rVV10", "starting_structure": "a calculated one from the Alexandria database"}, "ground_state": {"method": "r²SCAN+rVV10", "program": "our DFT code", "energy_above_hull_meV_per_atom": 18, "magnetic_order": "none"}, "notes_on_the_results": {"notes": ["Part of La 5d lies far down, among the s bands, which pull its lower mark down to −11.5 eV, and can pull its centre too, which comes out at −3.30 eV, so neither is given as a value.", "The remaining notes are on the crystal's structure and ground state.", "The crystal lies 18 meV per atom above another structure of this formula, a measured one (COD 1527122) in space group Pnma."]}, "run_times": {"this_property": ["Our DFT code, r²SCAN+rVV10 single point with density of states (40 atoms, 3×3×3 k-mesh, 7×7×7 k-mesh for the density of states): 6.8 min on 16 vCPUs (Intel Xeon)."]}}